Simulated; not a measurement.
{"formula": "Sc12Ni6In", "space_group": "Im-3", "property": "electric field gradients and quadrupole couplings", "method": {"name": "r²SCAN", "program": "our DFT code", "known_error": "In our tests on 74 crystals, none a known magnet or with a U, 83 quadrupole couplings lay typically 10% from the measured ones, but small ones can be far off, and in four salts with nearly degenerate d orbitals Fe's Mössbauer splittings were mostly 1.6 to 3 times too large."}, "notes": ["The gradients are for atoms at rest. Vzz is the tensor's principal value of largest size. A coupling is the size of eQVzz/h, for the isotope's tabulated quadrupole moment Q (Stone, IAEA, INDC(NDS)-0833, 2021).", "Spin–orbit coupling is left out, which can move the gradients at and beside In. In our tests it moved some heavy elements' by next to nothing, and Bi's in Bi₂Se₃ by over half.", "The gradient at Ni is less sure than the known error says. In our repeats of gradients over 0.3 × 10²¹ V/m² that passed our other checks, our DFT code's and VASP's sizes differed by over a quarter at 17 of 48 sites of Ni and 12 of 44 of Ir, against 4% of all others.", "The gradients are those of the magnetic state, whose order, uneven filling of the orbitals or slight distortion can give a site a gradient or an asymmetry that the structure's symmetry forbids. Where it makes a site's atoms differ, the largest is given. An NQR line leaves out the hyperfine field of that order, which would split it."], "caution": "Some of these results are doubtful; see the notes after them.", "values": {"sites": {"Sc": {"Vzz_1e21_V_per_m2": -1.42, "asymmetry": 0.84, "Vzz_axis": "at 84° to its shortest bond (to Ni)", "isotope": "45Sc", "quadrupole_coupling_size_MHz": 7.56, "highest_NQR_line_MHz": 1.5}, "Ni": {"Vzz_1e21_V_per_m2": -7.06, "asymmetry": 0.75, "isotope": "61Ni", "quadrupole_coupling_size_MHz": 27.7, "highest_NQR_line_MHz": 15.1}, "In": {"Vzz_1e21_V_per_m2": 0.0}}}, "structure": {"cell": {"a": 9.019}, "sites": [["Sc", "24g", 0, 0.1896, 0.298], ["Ni", "12e", 0.1286, 0, 0.5], ["In", "2a", 0, 0, 0]], "relaxed_in": "r²SCAN", "starting_structure": "a calculated one from the Alexandria database"}, "ground_state": {"method": "r²SCAN", "program": "our DFT code", "energy_above_hull_meV_per_atom": 13, "magnetic_order": "ferromagnetic", "kind_of_order_is_decided_in_this_method": false}, "notes_on_the_results": {"notes": ["At Ni, a coarser mesh of k-points may change the gradient by up to a quarter, or by 0.04 × 10²¹ V/m² where it is small.", "Where the asymmetry is near 1, Vzz's sign and axis say little.", "The remaining notes are on the crystal's structure and ground state.", "The magnetic order is undecided, since the lowest states are too close to rank with confidence. DFT often gives a metal weak moments that the real one lacks, so this one's may not be real."]}, "run_times": {"this_property": ["Our DFT code, r²SCAN single point with electric field gradients, 2 runs (19 atoms, spin-polarised): 40 s (256 k-points) and 51 s (8×8×8 k-mesh) on 16 vCPUs (AMD EPYC)."]}}